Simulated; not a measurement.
{"formula": "Ti2MnSi2", "space_group": "P4/mbm", "property": "orbital make-up of the electronic states", "method": {"name": "r²SCAN, with Löwdin's projections of the states", "program": "our DFT code", "known_error": "In our tests on 61 crystals, our DFT code and VASP agreed within 0.05 eV on a centre and 1 point on a share nine times in ten, but another choice of orbitals often changes a share by 10 to 60% of itself, and typically moves a centre by 0.1 eV, or by 0.3 for an early metal's d and 0.7 for a metal's p."}, "notes": ["Our DFT code projects the states on free atoms' orbitals, made orthogonal by Löwdin's method, and our own script averages over energy, so counts and shares are approximate.", "A shell's centre is the mean energy of the middle 80% of its filled states, over all its element's atoms, and its marks are the means around their 10% and 90% points. Its count includes its share of the bonds, so a formally empty shell has one too.", "Energies are from the Fermi level, and states are counted down to −12 eV, or −17 for Ti 3d and Si 3p. A shell may have gaps between its marks, so its centre is a mean and needn't be a level. Weight in a distant band can pull a mark far out, and the centre too.", "Densities of states are of both spins, and are converged to about 5%, except beside narrow peaks and in dips. Those at the Fermi level are averaged over about 0.1 eV, so beside a steep edge they take in its tail.", "The rest of the states lies in shells that aren't named, such as most elements' outer s, or in no orbital, as between the atoms. Most metals' empty p shells aren't projected on, so their neighbours' counts and shares take in part of that weight.", "The remaining notes are on the crystal's structure and ground state.", "r²SCAN can give a metal moments that are too large, or that the real one lacks, and can choose the wrong order."], "structure": {"cell": {"a": 6.354, "c": 3.592}, "sites": [["Ti", "4g", 0.1711, 0.6711, 0], ["Mn", "2b", 0, 0, 0.5], ["Si", "4h", 0.3695, 0.8695, 0.5]], "relaxed_in": "r²SCAN", "starting_structure": "a calculated one from the Alexandria database"}, "values": {"filled_shells": {"Ti 3d": {"electrons_per_atom": 3.1, "centre_eV": -1.83, "lower_mark_eV": -5.2, "upper_mark_eV": -0.3}, "Mn 3d": {"electrons_per_atom": 5.7, "centre_eV": -2.41, "lower_mark_eV": -4.0, "upper_mark_eV": -0.6}, "Si 3p": {"electrons_per_atom": 3.1, "centre_eV": -3.58, "lower_mark_eV": -6.8, "upper_mark_eV": -1.5}}, "states_at_the_fermi_level_per_eV_per_atom": 0.49, "mean_states_per_eV_per_atom_in_ranges_from_the_fermi_level": {"−1.5 to 0 eV": 0.71, "−0.3 to 0 eV": 0.64, "0 to 0.3 eV": 0.43, "0 to 1.5 eV": 0.62}, "shares_at_the_fermi_level_percent": {"Ti 3d": 64, "Mn 3d": 18, "Si 3p": 10, "the rest": 9}, "states_at_the_fermi_level_per_eV_per_atom_of_its_element": {"Ti 3d": 0.78, "Mn 3d": 0.43, "Si 3p": 0.12}}, "ground_state": {"method": "r²SCAN", "program": "our DFT code", "energy_above_hull_meV_per_atom": 27, "magnetic_order": "ferromagnetic"}, "notes_on_the_results": {"notes": ["Within 1.5 eV of the Fermi level the density of states, per eV and atom and averaged over about 0.1 eV, is highest (1.10) at −0.45 eV. It stays above half of that from −1.18 to −0.08 eV. Within 1.5 eV of the Fermi level it is lowest (0.38) at +0.50 eV."]}, "run_times": {"this_property": ["Our DFT code, r²SCAN single point with density of states (10 atoms, 360 k-points, 2,178-point k-mesh for the density of states, spin-polarised): 25 s on 16 vCPUs (AMD EPYC)."]}}